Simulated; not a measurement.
{"material": "Au on InAlAs₂(110)", "family": "semiconductors under one contact", "design": {"semiconductor": "InAlAs2", "face": "(110)", "contact": "Au"}, "name": "Au on InAlAs₂(110)", "semiconductor": "InAlAs2", "semiconductor_face": "(110)", "contact": "Au", "contact_structure": "fcc", "contact_space_group": "Fm-3m", "spin": "none, so any magnetic order is left out", "terminating_element": null, "segregated_element": null, "method": "Periodic cells of alternating semiconductor and contact, each with two interfaces and its own orientation of the contact, which takes the strain. The learned potential PET-MAD chose each cell's endings and arrangement. Our DFT code then relaxed all but the semiconductor's middle in r²SCAN (PAW, 480 eV). A barrier joins r²SCAN's Fermi level to the bulk's HSE06 band edges through the electrostatic potential in that middle, with spin–orbit coupling in the valence edge. It and the interface energy are means of the cell's two interfaces. The interface energy is against the bulk semiconductor and the strained contact, whose strain energy is the learned potential's, at the chemical potentials given, which are in the middle of any range that is left free, and against the pure element for any added atoms. That with no reservoir has each cell at the potentials that favour it least, of those that the two crystals allow with the difference between the two mixed elements held as given. A relaxation has settled once its forces are under 0.12 eV/Å and the next step promises under 0.03 eV, or once they are under 0.35 eV/Å and two steps have gained under 0.03 eV.", "check_against_measurements": {"summary": "The calculated electron barriers were compared with 84 published values, for cleanly laid metals and a few silicides on 16 semiconductors, and their difference between two semiconductors under one contact was 0.42 eV off (root mean square), or 0.38 eV without two partly finished cases. Diamond, SiC, GaN and ZnO were then set aside, as their barriers had been 0.6 to 1.2 eV off in separate checks of changing the contact, and on the other eleven it was 0.30 eV off, against 0.58 eV for predicting none, with barriers that were 0.16 eV too low on average, and nearly 0.4 eV on ZnS, ZnTe and CdTe. The difference between two contacts on one III–V crystal was worse than predicting none, and so was that between two nitrides or other such compounds on Si or Ge. On Ge, counting a later comparison, six of the seven contacts that were calculated under 0.35 eV measure 0.49 to 0.60. The ordered alloys, InAs, GaSb, AlSb, AlP, BP, BAs, BeTe, CdSe, the polar faces of CdS, compound contacts on any of these but Si and Ge, hole barriers, interface energies and the effect of changing the face are unchecked.", "properties": {"electron barrier": {"bar": "missed, with an error in a change of 0.42 eV, against a bar of 0.40 and 1.50 for predicting no change, once two partly finished cases are counted", "least_change_taken_as_resolved": "0.45 eV"}}, "failed": {"a barrier's change between two contacts on one III–V crystal": "an error in a change of 0.22 eV, against a bar of 0.40 and 0.17 for predicting no change", "a barrier's change between two nitrides or other such compounds on Si or Ge": "an error in a change of 0.36 eV, against a bar of 0.40 and 0.26 for predicting no change"}}, "notes": ["arsenic's chemical potential is against its layers as r²SCAN relaxed them, which lie much further apart than in grey arsenic", "every interface is clean and at 0 K; the search lets the outer 3 to 4 Å of each crystal mix, which for a reactive metal can take up most or all of the contact, as that may be only 11 Å thick", "the search is short and can miss the lowest arrangement, and the barriers have no image lowering or band bending", "the k-mesh is shifted to leave out the zone's centre, so states at a band's very edge aren't sampled; a negative barrier means that the Fermi level lies in the band, and its size is rough", "VASP supplied the band edges' small steps from the k-mesh to the true extrema, and the spin–orbit shift", "the two mixed elements' chemical potentials differ as the energies of formation of InAs and AlAs do, or as nearly as the contact allows", "InAlAs₂ is an ordered crystal, which stands for the alloy with equal parts"], "caution": "Some of these results are doubtful; see the notes after them.", "electron_barrier_eV": 0.76, "hole_barrier_eV": 0.6, "hse06_band_gap_eV": 1.36, "interface_energy_J_per_m2": 0.49, "interface_energy_with_no_reservoir_J_per_m2": 0.66, "values_are": "means over the cells", "cells_without_a_result": 0, "barrier_standard_error_eV": 0.07, "barrier_standard_error_is": "from the 0.14 eV by which such a contact's cells usually scatter", "chemical_potentials_against_the_elements_eV": {"In": -0.37, "Al": -0.85, "As": -0.37, "Au": 0.0}, "cells": [{"contact_face": "(110)", "contact_strains_percent": [1.2, 0.8], "area_angstrom2": 49.0, "formula": "Al12As20Au39In12", "electron_barrier_eV": 0.61, "hole_barrier_eV": 0.75, "interface_energy_J_per_m2": 0.47, "rough_electron_barriers_at_the_semiconductors_upper_and_lower_faces_from_the_field_in_its_middle_eV": [0.66, 0.56], "k_mesh": [4, 4, 1], "largest_force_eV_per_angstrom": 0.072, "relaxation_settled": true, "thickest_mixed_layer_angstrom": 0.1, "contact_atoms": 39, "contact_atoms_over_3.6_angstrom_from_the_semiconductors": 24, "structure_from_the_learned_potential": {"lattice_angstrom": [[4.156, 5.901, 0.0], [-4.156, 5.901, 0.0], [2.066, -2.346, 37.178]], "species": ["Au", "Au", "Au", "Au", "Au", "Au", "Au", "Au", "Au", "Au", "Au", "Au", "Al", "Al", "Au", "Au", "In", "In", "As", "As", "Al", "Al", "As", "As", "As", "As", "In", "In", "Al", "As", "Al", "As", "As", "As", "In", "In", "Al", "As", "Al", "As", "As", "As", "In", "In", "Al", "As", "Al", "As", "As", "As", "In", "In", "As", "Al", "As", "Al", "Au", "Au", "In", "In", "Au", "Au", "Au", "Au", "Au", "Au", "Au", "Au", "Au", "Au", "Au", "Au", "Au", "Au", "Au", "Au", "Au", "Au", "Au", "Au", "Au", "Au", "Au"], "cartesian_positions_angstrom": [[2.078, 3.725, -15.607], [-2.077, 3.725, -15.608], [2.078, 6.677, -15.597], [-2.077, 6.677, -15.597], [-0.001, 11.084, -14.141], [0.001, 8.152, -14.185], [-0.0, 5.182, -14.138], [0.0, 2.251, -14.183], [2.075, 3.783, -12.542], [-2.081, 3.784, -12.542], [-2.081, 6.627, -12.543], [2.076, 6.626, -12.54], [0.0, 11.289, -11.541], [-0.002, 5.391, -11.54], [-0.004, 8.036, -11.306], [-0.004, 2.132, -11.304], [2.076, 8.754, -9.496], [-2.079, 8.755, -9.495], [-0.0, 4.531, -9.244], [0.001, 10.432, -9.244], [0.001, 5.934, -7.221], [0.001, 11.835, -7.221], [-2.077, 7.259, -7.321], [2.079, 7.258, -7.321], [0.0, 10.455, -5.194], [0.0, 4.554, -5.194], [2.078, 2.951, -5.194], [2.078, 8.852, -5.194], [4.156, 5.901, -3.117], [-2.078, 7.249, -3.117], [0.0, 5.901, -3.117], [2.078, 7.249, -3.117], [0.0, 10.455, -1.039], [0.0, 4.554, -1.039], [2.078, 2.951, -1.039], [2.078, 8.852, -1.039], [4.156, 5.901, 1.039], [-2.078, 7.249, 1.039], [0.0, 5.901, 1.039], [2.078, 7.249, 1.039], [0.0, 10.455, 3.117], [0.0, 4.554, 3.117], [2.078, 2.951, 3.117], [2.078, 8.852, 3.117], [4.156, 5.901, 5.194], [-2.078, 7.249, 5.194], [0.0, 5.901, 5.194], [2.078, 7.249, 5.194], [-0.001, 4.564, 7.293], [-0.002, 10.463, 7.289], [2.077, 8.883, 7.242], [-2.08, 8.88, 7.246], [2.066, 7.234, 9.281], [-0.008, 5.859, 9.41], [-2.081, 7.236, 9.289], [-0.009, 11.72, 9.418], [2.742, 5.303, 11.566], [-2.819, 5.285, 11.575], [2.063, 8.602, 11.512], [-2.094, 8.607, 11.52], [-0.034, 4.764, 11.656], [-0.007, 7.335, 12.917], [-0.014, 1.486, 12.956], [-2.048, 5.796, 14.233], [2.035, 5.798, 14.243], [2.059, 8.825, 14.298], [-2.075, 8.82, 14.3], [-0.008, 10.268, 15.644], [-0.009, 4.341, 15.654], [-0.009, 1.374, 15.797], [-0.01, 7.294, 15.795], [2.065, 5.798, 17.175], [2.066, 8.783, 17.185], [-2.085, 5.798, 17.174], [-2.086, 8.782, 17.186], [-0.01, 7.288, 18.657], [-0.011, 10.236, 18.642], [-0.01, 1.384, 18.657], [-0.011, 4.333, 18.643], [-2.089, 8.762, 20.114], [2.067, 5.805, 20.098], [2.067, 8.762, 20.114], [-2.088, 5.805, 20.098]]}, "structure_relaxed_in_r2scan": {"lattice_angstrom": [[4.156, 5.901, 0.0], [-4.156, 5.901, 0.0], [2.071, -2.297, 37.059]], "species": ["Au", "Au", "Au", "Au", "Au", "Au", "Au", "Au", "Au", "Au", "Au", "Au", "Al", "Al", "Au", "Au", "In", "In", "As", "As", "Al", "Al", "As", "As", "As", "As", "In", "In", "Al", "As", "Al", "As", "As", "As", "In", "In", "Al", "As", "Al", "As", "As", "As", "In", "In", "Al", "As", "Al", "As", "As", "As", "In", "In", "As", "Al", "As", "Al", "Au", "Au", "In", "In", "Au", "Au", "Au", "Au", "Au", "Au", "Au", "Au", "Au", "Au", "Au", "Au", "Au", "Au", "Au", "Au", "Au", "Au", "Au", "Au", "Au", "Au", "Au"], "cartesian_positions_angstrom": [[2.078, 3.684, -15.532], [-2.077, 3.683, -15.537], [2.078, 6.642, -15.546], [-2.078, 6.646, -15.55], [0.001, 11.046, -14.129], [0.001, 8.109, -14.232], [-0.004, 5.144, -14.129], [0.0, 2.206, -14.231], [2.075, 3.78, -12.493], [-2.08, 3.779, -12.499], [-2.08, 6.602, -12.532], [2.076, 6.61, -12.54], [-0.006, 11.263, -11.519], [0.001, 5.363, -11.519], [-0.003, 8.055, -11.396], [-0.002, 2.152, -11.394], [2.077, 8.778, -9.53], [-2.078, 8.779, -9.529], [0.0, 4.542, -9.223], [-0.001, 10.444, -9.222], [-0.0, 5.952, -7.211], [-0.0, 11.854, -7.211], [-2.078, 7.278, -7.324], [2.078, 7.279, -7.322], [0.0, 10.455, -5.194], [0.0, 4.554, -5.194], [2.078, 2.951, -5.194], [2.078, 8.852, -5.194], [4.156, 5.901, -3.117], [-2.078, 7.249, -3.117], [0.0, 5.901, -3.117], [2.078, 7.249, -3.117], [0.0, 10.455, -1.039], [0.0, 4.554, -1.039], [2.078, 2.951, -1.039], [2.078, 8.852, -1.039], [4.156, 5.901, 1.039], [-2.078, 7.249, 1.039], [0.0, 5.901, 1.039], [2.078, 7.249, 1.039], [0.0, 10.455, 3.117], [0.0, 4.554, 3.117], [2.078, 2.951, 3.117], [2.078, 8.852, 3.117], [4.156, 5.901, 5.194], [-2.078, 7.249, 5.194], [0.0, 5.901, 5.194], [2.078, 7.249, 5.194], [-0.0, 4.567, 7.281], [-0.001, 10.477, 7.284], [2.074, 8.889, 7.242], [-2.075, 8.885, 7.246], [2.069, 7.236, 9.277], [-0.002, 5.869, 9.414], [-2.074, 7.238, 9.285], [-0.003, 11.73, 9.449], [2.762, 5.247, 11.604], [-2.828, 5.227, 11.616], [2.093, 8.556, 11.533], [-2.112, 8.56, 11.541], [-0.026, 4.755, 11.632], [-0.006, 7.32, 12.964], [-0.01, 1.444, 13.003], [-2.038, 5.771, 14.263], [2.026, 5.774, 14.272], [2.062, 8.803, 14.336], [-2.076, 8.8, 14.337], [-0.006, 10.274, 15.61], [-0.006, 4.328, 15.645], [-0.007, 1.376, 15.798], [-0.008, 7.295, 15.81], [2.066, 5.798, 17.145], [2.066, 8.788, 17.188], [-2.079, 5.798, 17.142], [-2.079, 8.788, 17.189], [-0.007, 7.286, 18.626], [-0.006, 10.254, 18.603], [-0.006, 1.381, 18.621], [-0.007, 4.345, 18.606], [-2.084, 8.772, 20.042], [2.072, 5.82, 19.991], [2.072, 8.772, 20.042], [-2.085, 5.82, 19.991]]}}, {"contact_face": "(100)", "contact_strains_percent": [6.9, 1.2], "area_angstrom2": 73.6, "formula": "Al19As39Au56In24", "electron_barrier_eV": 0.91, "hole_barrier_eV": 0.45, "interface_energy_J_per_m2": 0.45, "k_mesh": [4, 2, 1], "largest_force_eV_per_angstrom": 0.05, "relaxation_settled": true, "thickest_mixed_layer_angstrom": 1.8, "contact_atoms": 56, "contact_atoms_over_3.6_angstrom_from_the_semiconductors": 28, "structure_from_the_learned_potential": {"lattice_angstrom": [[0.0, 5.901, 0.0], [-12.467, 0.0, 0.0], [0.899, 0.089, 42.239]], "species": ["Au", "Au", "Au", "Au", "Au", "Au", "Au", "Au", "Al", "Au", "Au", "Au", "Au", "Au", "In", "Au", "Au", "Au", "In", "In", "In", "As", "As", "As", "As", "As", "Al", "Al", "Al", "As", "As", "As", "As", "In", "In", "In", "Al", "Al", "Al", "As", "As", "As", "As", "As", "As", "In", "In", "In", "Al", "As", "Al", "As", "Al", "As", "As", "As", "As", "In", "In", "In", "Al", "As", "Al", "As", "Al", "As", "As", "As", "As", "In", "In", "In", "Al", "As", "Al", "As", "Al", "As", "As", "As", "As", "In", "In", "In", "Al", "Al", "Al", "As", "As", "As", "As", "As", "As", "In", "In", "In", "Au", "In", "In", "Au", "Au", "Au", "Au", "Au", "Au", "Au", "Au", "Au", "Au", "Au", "Au", "Au", "Au", "Au", "Au", "Au", "Au", "Au", "Au", "Au", "Au", "Au", "Au", "Au", "Au", "Au", "Au", "Au", "Au", "Au", "Au", "Au", "Au", "Au", "Au", "Au", "Au", "Au"], "cartesian_positions_angstrom": [[-1.633, 0.25, -18.239], [-11.227, 0.28, -18.349], [-11.226, 3.212, -18.419], [-4.518, 3.289, -18.026], [-8.234, 3.315, -18.09], [-1.65, 3.23, -18.289], [-8.143, 0.401, -18.058], [-4.586, 0.384, -18.015], [-6.37, 4.732, -16.916], [-6.445, 2.2, -16.342], [-2.748, 4.617, -16.088], [-10.045, 1.666, -16.108], [-10.106, 4.592, -16.269], [-2.656, 1.659, -15.992], [-12.591, 5.955, -15.691], [-12.576, 2.834, -15.897], [-4.959, 0.285, -15.125], [-7.89, 0.092, -15.225], [-10.388, 2.933, -13.679], [-2.05, 2.961, -13.628], [-6.188, 2.69, -13.644], [-8.221, 4.396, -13.367], [-4.219, 4.482, -13.437], [-12.448, 4.597, -13.359], [-10.373, 1.35, -11.532], [-2.091, 1.361, -11.513], [-8.313, 5.854, -11.385], [-12.464, 5.959, -11.339], [-4.146, 5.866, -11.388], [-6.228, 1.286, -11.428], [0.006, 4.554, -9.322], [-8.314, 4.552, -9.305], [-4.146, 4.548, -9.316], [-10.379, 2.944, -9.414], [-2.077, 2.95, -9.393], [-6.234, 2.952, -9.386], [-12.462, 5.908, -7.258], [-8.314, 5.914, -7.254], [-4.156, 5.91, -7.259], [-10.391, 1.36, -7.297], [-2.073, 1.353, -7.292], [-6.232, 1.354, -7.284], [-8.311, 4.554, -5.194], [-4.156, 4.554, -5.194], [0.0, 4.554, -5.194], [-10.389, 2.951, -5.194], [-6.233, 2.951, -5.194], [-2.078, 2.951, -5.194], [-8.311, 0.0, -3.117], [-10.389, 1.348, -3.117], [-4.156, 0.0, -3.117], [-6.233, 1.348, -3.117], [0.0, 0.0, -3.117], [-2.078, 1.348, -3.117], [-8.311, 4.554, -1.039], [-4.156, 4.554, -1.039], [0.0, 4.554, -1.039], [-10.389, 2.951, -1.039], [-6.233, 2.951, -1.039], [-2.078, 2.951, -1.039], [-8.311, 0.0, 1.039], [-10.389, 1.348, 1.039], [-4.156, 0.0, 1.039], [-6.233, 1.348, 1.039], [0.0, 0.0, 1.039], [-2.078, 1.348, 1.039], [-8.311, 4.554, 3.117], [-4.156, 4.554, 3.117], [0.0, 4.554, 3.117], [-10.389, 2.951, 3.117], [-6.233, 2.951, 3.117], [-2.078, 2.951, 3.117], [-8.311, 0.0, 5.194], [-10.389, 1.348, 5.194], [-4.156, 0.0, 5.194], [-6.233, 1.348, 5.194], [0.0, 0.0, 5.194], [-2.078, 1.348, 5.194], [-4.17, 4.511, 7.2], [-12.456, 4.532, 7.234], [-8.315, 4.555, 7.278], [-2.07, 2.939, 7.289], [-6.26, 2.918, 7.321], [-10.382, 2.927, 7.327], [-4.156, 5.883, 9.215], [-12.455, 5.862, 9.297], [-8.337, 5.907, 9.349], [-2.074, 1.304, 9.354], [-6.238, 1.322, 9.44], [-10.41, 1.342, 9.454], [-4.103, 4.417, 11.167], [-12.387, 4.451, 11.32], [-8.372, 4.464, 11.35], [-1.985, 2.849, 11.523], [-6.254, 2.931, 11.566], [-10.356, 2.722, 11.731], [-0.837, 0.424, 12.668], [-3.952, 0.392, 12.982], [-8.658, 5.32, 13.867], [-8.785, 2.206, 14.026], [-6.007, 1.808, 14.003], [-11.513, 4.894, 14.254], [-11.562, 2.012, 14.189], [-2.196, 2.105, 14.264], [-5.855, 4.678, 14.294], [-2.259, 4.842, 14.653], [-10.075, 0.44, 16.233], [-10.109, 3.442, 16.261], [-0.622, 0.49, 16.286], [-0.631, 3.344, 16.31], [-7.185, 0.392, 16.208], [-7.216, 3.282, 16.226], [-4.194, 0.444, 16.063], [-4.112, 3.29, 16.068], [-8.53, 4.825, 18.286], [-5.532, 4.808, 18.149], [-2.51, 4.841, 17.992], [-11.668, 4.846, 18.249], [-8.576, 1.874, 18.259], [-5.538, 1.87, 18.153], [-2.522, 1.869, 17.996], [-11.626, 1.886, 18.253], [-6.927, 3.354, 20.236], [-3.988, 3.355, 20.123], [-0.985, 3.343, 19.962], [-10.121, 3.352, 20.169], [-6.927, 0.41, 20.226], [-3.989, 0.4, 20.118], [-0.985, 0.404, 19.967], [-10.119, 0.397, 20.164], [-5.425, 1.916, 22.29], [-2.416, 1.866, 22.039], [-11.866, 1.846, 21.915], [-8.565, 1.866, 22.065], [-5.43, 4.872, 22.324], [-2.425, 4.831, 22.036], [-11.865, 4.814, 21.88], [-8.562, 4.843, 22.067]]}, "structure_relaxed_in_r2scan": {"lattice_angstrom": [[0.0, 5.901, 0.0], [-12.467, 0.0, 0.0], [0.915, 0.1, 42.13]], "species": ["Au", "Au", "Au", "Au", "Au", "Au", "Au", "Au", "Al", "Au", "Au", "Au", "Au", "Au", "In", "Au", "Au", "Au", "In", "In", "In", "As", "As", "As", "As", "As", "Al", "Al", "Al", "As", "As", "As", "As", "In", "In", "In", "Al", "Al", "Al", "As", "As", "As", "As", "As", "As", "In", "In", "In", "Al", "As", "Al", "As", "Al", "As", "As", "As", "As", "In", "In", "In", "Al", "As", "Al", "As", "Al", "As", "As", "As", "As", "In", "In", "In", "Al", "As", "Al", "As", "Al", "As", "As", "As", "As", "In", "In", "In", "Al", "Al", "Al", "As", "As", "As", "As", "As", "As", "In", "In", "In", "Au", "In", "In", "Au", "Au", "Au", "Au", "Au", "Au", "Au", "Au", "Au", "Au", "Au", "Au", "Au", "Au", "Au", "Au", "Au", "Au", "Au", "Au", "Au", "Au", "Au", "Au", "Au", "Au", "Au", "Au", "Au", "Au", "Au", "Au", "Au", "Au", "Au", "Au", "Au", "Au", "Au"], "cartesian_positions_angstrom": [[-1.647, 0.243, -18.244], [-11.233, 0.263, -18.385], [-11.228, 3.203, -18.447], [-4.524, 3.3, -18.006], [-8.221, 3.304, -18.072], [-1.659, 3.208, -18.296], [-8.149, 0.387, -18.035], [-4.588, 0.361, -17.998], [-6.384, 4.706, -16.888], [-6.422, 2.15, -16.343], [-2.667, 4.633, -16.077], [-10.04, 1.689, -16.166], [-10.126, 4.611, -16.281], [-2.664, 1.686, -16.015], [-12.579, 5.921, -15.686], [-12.569, 2.806, -15.914], [-4.926, 0.228, -15.124], [-7.899, 0.083, -15.207], [-10.401, 2.966, -13.696], [-2.052, 2.975, -13.618], [-6.192, 2.675, -13.68], [-8.219, 4.386, -13.341], [-4.228, 4.45, -13.394], [-12.459, 4.609, -13.316], [-10.374, 1.365, -11.536], [-2.09, 1.364, -11.5], [-8.316, 5.866, -11.387], [-12.461, 5.973, -11.309], [-4.148, 5.87, -11.388], [-6.232, 1.296, -11.432], [0.006, 4.548, -9.309], [-8.313, 4.55, -9.308], [-4.151, 4.548, -9.313], [-10.376, 2.949, -9.42], [-2.082, 2.958, -9.396], [-6.234, 2.954, -9.394], [-12.462, 5.91, -7.255], [-8.312, 5.915, -7.256], [-4.154, 5.914, -7.259], [-10.39, 1.367, -7.302], [-2.072, 1.361, -7.295], [-6.232, 1.364, -7.287], [-8.311, 4.554, -5.194], [-4.156, 4.554, -5.194], [0.0, 4.554, -5.194], [-10.389, 2.951, -5.194], [-6.233, 2.951, -5.194], [-2.078, 2.951, -5.194], [-8.311, 0.0, -3.117], [-10.389, 1.348, -3.117], [-4.156, 0.0, -3.117], [-6.233, 1.348, -3.117], [0.0, 0.0, -3.117], [-2.078, 1.348, -3.117], [-8.311, 4.554, -1.039], [-4.156, 4.554, -1.039], [0.0, 4.554, -1.039], [-10.389, 2.951, -1.039], [-6.233, 2.951, -1.039], [-2.078, 2.951, -1.039], [-8.311, 0.0, 1.039], [-10.389, 1.348, 1.039], [-4.156, 0.0, 1.039], [-6.233, 1.348, 1.039], [0.0, 0.0, 1.039], [-2.078, 1.348, 1.039], [-8.311, 4.554, 3.117], [-4.156, 4.554, 3.117], [0.0, 4.554, 3.117], [-10.389, 2.951, 3.117], [-6.233, 2.951, 3.117], [-2.078, 2.951, 3.117], [-8.311, 0.0, 5.194], [-10.389, 1.348, 5.194], [-4.156, 0.0, 5.194], [-6.233, 1.348, 5.194], [0.0, 0.0, 5.194], [-2.078, 1.348, 5.194], [-4.172, 4.508, 7.196], [-12.458, 4.529, 7.231], [-8.321, 4.547, 7.265], [-2.072, 2.942, 7.294], [-6.26, 2.918, 7.324], [-10.387, 2.923, 7.331], [-4.162, 5.882, 9.215], [-12.475, 5.866, 9.293], [-8.345, 5.906, 9.33], [-2.086, 1.323, 9.363], [-6.246, 1.329, 9.441], [-10.422, 1.344, 9.463], [-4.093, 4.422, 11.157], [-12.432, 4.449, 11.3], [-8.365, 4.461, 11.314], [-1.996, 2.821, 11.592], [-6.234, 2.931, 11.602], [-10.377, 2.76, 11.749], [-0.765, 0.406, 12.732], [-3.988, 0.371, 13.011], [-8.628, 5.354, 13.828], [-8.796, 2.23, 14.091], [-6.02, 1.82, 14.071], [-11.422, 4.89, 14.348], [-11.53, 2.025, 14.242], [-2.219, 2.05, 14.318], [-5.891, 4.682, 14.305], [-2.262, 4.809, 14.634], [-10.085, 0.442, 16.317], [-10.105, 3.428, 16.367], [-0.623, 0.468, 16.299], [-0.62, 3.344, 16.323], [-7.209, 0.361, 16.242], [-7.22, 3.291, 16.274], [-4.158, 0.425, 16.066], [-4.124, 3.291, 16.074], [-8.517, 4.821, 18.317], [-5.501, 4.808, 18.127], [-2.51, 4.831, 17.974], [-11.694, 4.843, 18.276], [-8.555, 1.862, 18.29], [-5.512, 1.858, 18.139], [-2.523, 1.865, 17.99], [-11.667, 1.879, 18.288], [-6.891, 3.344, 20.205], [-3.984, 3.352, 20.088], [-1.016, 3.342, 19.933], [-10.113, 3.346, 20.153], [-6.886, 0.406, 20.196], [-3.986, 0.39, 20.082], [-1.019, 0.397, 19.94], [-10.113, 0.391, 20.145], [-5.407, 1.914, 22.235], [-2.426, 1.864, 21.984], [-11.874, 1.835, 21.841], [-8.531, 1.864, 21.994], [-5.428, 4.866, 22.282], [-2.431, 4.832, 21.978], [-11.877, 4.809, 21.801], [-8.529, 4.842, 21.995]]}}, {"contact_face": "(110)", "contact_strains_percent": [1.2, 0.8], "area_angstrom2": 73.6, "formula": "Al17As34Au54In21", "electron_barrier_eV": 0.77, "hole_barrier_eV": 0.59, "interface_energy_J_per_m2": 0.57, "k_mesh": [4, 4, 1], "largest_force_eV_per_angstrom": 0.04, "relaxation_settled": true, "thickest_mixed_layer_angstrom": 1.9, "contact_atoms": 54, "contact_atoms_over_3.6_angstrom_from_the_semiconductors": 30, "structure_from_the_learned_potential": {"lattice_angstrom": [[4.156, 5.901, 0.0], [-8.311, 5.901, 0.0], [2.914, -0.402, 38.307]], "species": ["Au", "Au", "Au", "Au", "Au", "Au", "Au", "Au", "Au", "Au", "Au", "Au", "Al", "Au", "Au", "Au", "Au", "In", "Al", "Au", "As", "Au", "In", "In", "As", "As", "As", "In", "Al", "Al", "Al", "As", "As", "As", "As", "As", "As", "In", "In", "In", "Al", "As", "Al", "As", "Al", "As", "As", "As", "As", "In", "In", "In", "Al", "As", "Al", "As", "Al", "As", "As", "As", "As", "In", "In", "In", "Al", "As", "Al", "As", "Al", "As", "As", "As", "As", "In", "In", "In", "Al", "Al", "Al", "As", "As", "As", "As", "As", "In", "As", "In", "In", "In", "In", "Au", "Au", "Au", "Au", "Au", "Au", "Au", "Au", "Au", "Au", "Au", "Au", "Au", "Au", "Au", "Au", "Au", "Au", "Au", "Au", "Au", "Au", "Au", "Au", "Au", "Au", "Au", "Au", "Au", "Au", "Au", "Au", "Au", "Au", "Au", "Au"], "cartesian_positions_angstrom": [[-5.185, 10.359, -15.541], [-6.485, 5.488, -15.468], [0.24, 3.433, -15.44], [-1.007, 7.371, -15.267], [-3.765, 6.453, -15.288], [-2.487, 2.485, -15.251], [-0.444, 0.938, -14.029], [-3.014, 8.923, -13.996], [-5.885, 8.038, -13.963], [-4.461, 3.857, -13.717], [1.03, 5.684, -13.851], [-1.839, 5.044, -13.7], [-5.001, 10.337, -12.986], [-6.613, 5.325, -12.548], [-0.058, 3.364, -12.495], [-2.736, 2.188, -12.193], [-1.45, 7.404, -11.976], [-3.712, 5.522, -11.639], [0.388, 5.78, -11.355], [-4.142, 8.267, -11.482], [-6.683, 7.593, -11.477], [3.044, 6.171, -11.088], [-2.072, 8.798, -9.627], [-2.012, 2.78, -9.567], [-4.144, 10.599, -9.339], [-4.09, 4.417, -9.273], [-0.029, 4.541, -9.256], [-6.163, 8.952, -9.114], [-4.104, 5.872, -7.274], [-0.035, 5.954, -7.24], [-4.182, 11.828, -7.215], [-2.103, 7.319, -7.38], [2.071, 7.268, -7.314], [-6.206, 7.178, -7.23], [-4.156, 4.554, -5.194], [-4.156, 10.455, -5.194], [0.0, 4.554, -5.194], [-2.078, 8.852, -5.194], [2.078, 2.951, -5.194], [-2.078, 2.951, -5.194], [-4.156, 5.901, -3.117], [-2.078, 7.249, -3.117], [4.156, 5.901, -3.117], [-6.233, 7.249, -3.117], [0.0, 5.901, -3.117], [2.078, 7.249, -3.117], [-4.156, 4.554, -1.039], [-4.156, 10.455, -1.039], [0.0, 4.554, -1.039], [-2.078, 8.852, -1.039], [2.078, 2.951, -1.039], [-2.078, 2.951, -1.039], [-4.156, 5.901, 1.039], [-2.078, 7.249, 1.039], [4.156, 5.901, 1.039], [-6.233, 7.249, 1.039], [0.0, 5.901, 1.039], [2.078, 7.249, 1.039], [-4.156, 4.554, 3.117], [-4.156, 10.455, 3.117], [0.0, 4.554, 3.117], [-2.078, 8.852, 3.117], [-6.233, 8.852, 3.117], [-2.078, 2.951, 3.117], [-4.156, 5.901, 5.194], [-2.078, 7.249, 5.194], [4.156, 5.901, 5.194], [-6.233, 7.249, 5.194], [0.0, 5.901, 5.194], [2.078, 7.249, 5.194], [0.006, 4.506, 7.229], [-4.155, 10.415, 7.182], [-4.159, 4.586, 7.317], [-2.107, 2.952, 7.301], [-2.056, 8.846, 7.282], [-6.227, 8.801, 7.341], [-0.001, 5.841, 9.282], [-4.192, 11.844, 9.151], [-4.139, 5.892, 9.447], [2.041, 7.234, 9.38], [-2.049, 7.216, 9.352], [-6.246, 7.214, 9.487], [-0.07, 4.467, 11.305], [-4.213, 10.262, 10.966], [-1.974, 8.941, 11.342], [-4.037, 4.558, 11.58], [-2.087, 2.77, 11.615], [-6.313, 8.767, 11.663], [-4.136, 11.724, 13.055], [-0.338, 5.903, 13.531], [-2.733, 7.214, 13.224], [0.657, 2.312, 14.077], [-3.83, 4.889, 14.128], [2.013, 7.318, 13.992], [-4.97, 8.83, 14.176], [-2.335, 9.83, 14.292], [-1.442, 3.815, 15.368], [-0.181, 8.343, 15.49], [-5.776, 6.438, 15.617], [1.291, 4.672, 15.488], [3.969, 5.516, 15.745], [-3.035, 7.425, 15.912], [-0.83, 6.026, 17.037], [-3.621, 4.905, 16.973], [0.484, 2.155, 17.02], [1.927, 7.075, 16.983], [-2.244, 9.917, 17.142], [-5.11, 8.977, 17.129], [-0.148, 8.44, 18.504], [3.947, 5.571, 18.575], [-2.948, 7.471, 18.658], [-1.546, 3.57, 18.495], [1.19, 4.571, 18.54], [-5.734, 6.514, 18.533], [-0.851, 5.995, 20.014], [-5.065, 8.991, 20.007], [-3.62, 5.007, 19.935], [1.894, 7.018, 20.004], [0.477, 2.114, 20.025], [-2.26, 9.97, 19.961], [-1.551, 3.553, 21.534], [-5.751, 6.525, 21.41], [-0.139, 8.479, 21.424], [1.156, 4.558, 21.537], [3.917, 5.55, 21.491], [-2.929, 7.493, 21.485]]}, "structure_relaxed_in_r2scan": {"lattice_angstrom": [[4.156, 5.901, 0.0], [-8.311, 5.901, 0.0], [2.879, -0.363, 38.235]], "species": ["Au", "Au", "Au", "Au", "Au", "Au", "Au", "Au", "Au", "Au", "Au", "Au", "Al", "Au", "Au", "Au", "Au", "In", "Al", "Au", "As", "Au", "In", "In", "As", "As", "As", "In", "Al", "Al", "Al", "As", "As", "As", "As", "As", "As", "In", "In", "In", "Al", "As", "Al", "As", "Al", "As", "As", "As", "As", "In", "In", "In", "Al", "As", "Al", "As", "Al", "As", "As", "As", "As", "In", "In", "In", "Al", "As", "Al", "As", "Al", "As", "As", "As", "As", "In", "In", "In", "Al", "Al", "Al", "As", "As", "As", "As", "As", "In", "As", "In", "In", "In", "In", "Au", "Au", "Au", "Au", "Au", "Au", "Au", "Au", "Au", "Au", "Au", "Au", "Au", "Au", "Au", "Au", "Au", "Au", "Au", "Au", "Au", "Au", "Au", "Au", "Au", "Au", "Au", "Au", "Au", "Au", "Au", "Au", "Au", "Au", "Au", "Au"], "cartesian_positions_angstrom": [[-5.159, 10.345, -15.546], [-6.469, 5.486, -15.47], [0.229, 3.404, -15.42], [-0.998, 7.347, -15.255], [-3.755, 6.438, -15.269], [-2.48, 2.45, -15.239], [-0.434, 0.912, -14.042], [-3.023, 8.934, -14.05], [-5.89, 8.04, -13.978], [-4.435, 3.852, -13.745], [1.048, 5.668, -13.863], [-1.805, 5.02, -13.721], [-5.034, 10.342, -12.948], [-6.599, 5.304, -12.584], [-0.069, 3.31, -12.488], [-2.794, 2.188, -12.164], [-1.451, 7.434, -11.98], [-3.699, 5.493, -11.665], [0.36, 5.764, -11.382], [-4.114, 8.244, -11.54], [-6.65, 7.558, -11.48], [2.99, 6.165, -11.064], [-2.082, 8.829, -9.633], [-2.015, 2.761, -9.574], [-4.155, 10.601, -9.314], [-4.089, 4.431, -9.272], [-0.027, 4.535, -9.268], [-6.166, 8.954, -9.135], [-4.107, 5.881, -7.274], [-0.039, 5.946, -7.249], [-4.19, 11.839, -7.207], [-2.104, 7.327, -7.377], [2.059, 7.275, -7.297], [-6.212, 7.192, -7.234], [-4.156, 4.554, -5.194], [-4.156, 10.455, -5.194], [0.0, 4.554, -5.194], [-2.078, 8.852, -5.194], [2.078, 2.951, -5.194], [-2.078, 2.951, -5.194], [-4.156, 5.901, -3.117], [-2.078, 7.249, -3.117], [4.156, 5.901, -3.117], [-6.233, 7.249, -3.117], [0.0, 5.901, -3.117], [2.078, 7.249, -3.117], [-4.156, 4.554, -1.039], [-4.156, 10.455, -1.039], [0.0, 4.554, -1.039], [-2.078, 8.852, -1.039], [2.078, 2.951, -1.039], [-2.078, 2.951, -1.039], [-4.156, 5.901, 1.039], [-2.078, 7.249, 1.039], [4.156, 5.901, 1.039], [-6.233, 7.249, 1.039], [0.0, 5.901, 1.039], [2.078, 7.249, 1.039], [-4.156, 4.554, 3.117], [-4.156, 10.455, 3.117], [0.0, 4.554, 3.117], [-2.078, 8.852, 3.117], [-6.233, 8.852, 3.117], [-2.078, 2.951, 3.117], [-4.156, 5.901, 5.194], [-2.078, 7.249, 5.194], [4.156, 5.901, 5.194], [-6.233, 7.249, 5.194], [0.0, 5.901, 5.194], [2.078, 7.249, 5.194], [0.009, 4.508, 7.23], [-4.154, 10.418, 7.188], [-4.159, 4.589, 7.315], [-2.107, 2.956, 7.296], [-2.054, 8.852, 7.278], [-6.224, 8.802, 7.342], [-0.0, 5.848, 9.287], [-4.179, 11.858, 9.158], [-4.134, 5.903, 9.444], [2.047, 7.241, 9.367], [-2.047, 7.229, 9.339], [-6.24, 7.238, 9.487], [-0.061, 4.491, 11.325], [-4.218, 10.27, 10.969], [-1.982, 8.929, 11.377], [-4.041, 4.562, 11.564], [-2.073, 2.779, 11.61], [-6.312, 8.776, 11.708], [-4.148, 11.718, 13.08], [-0.317, 5.94, 13.572], [-2.757, 7.176, 13.218], [0.646, 2.305, 14.117], [-3.843, 4.842, 14.114], [2.035, 7.357, 14.0], [-4.984, 8.792, 14.197], [-2.36, 9.798, 14.275], [-1.42, 3.879, 15.38], [-0.183, 8.315, 15.519], [-5.779, 6.395, 15.634], [1.294, 4.664, 15.543], [3.982, 5.469, 15.786], [-3.027, 7.406, 15.924], [-0.835, 6.032, 17.095], [-3.621, 4.872, 16.934], [0.473, 2.147, 17.043], [1.946, 7.06, 16.992], [-2.247, 9.882, 17.123], [-5.118, 8.938, 17.141], [-0.146, 8.413, 18.485], [3.964, 5.568, 18.596], [-2.951, 7.458, 18.662], [-1.562, 3.556, 18.487], [1.185, 4.562, 18.556], [-5.73, 6.504, 18.499], [-0.875, 5.977, 20.0], [-5.056, 9.006, 19.982], [-3.649, 4.991, 19.886], [1.894, 7.01, 19.979], [0.481, 2.129, 20.002], [-2.255, 9.973, 19.915], [-1.578, 3.567, 21.491], [-5.765, 6.536, 21.352], [-0.141, 8.486, 21.354], [1.14, 4.567, 21.489], [3.901, 5.557, 21.459], [-2.947, 7.508, 21.451]]}}, {"contact_face": "(111)", "contact_strains_percent": [6.1, -5.8], "area_angstrom2": 73.6, "formula": "Al18As39Au56In24", "electron_barrier_eV": 0.74, "hole_barrier_eV": 0.62, "interface_energy_J_per_m2": 0.45, "k_mesh": [4, 2, 1], "largest_force_eV_per_angstrom": 0.042, "relaxation_settled": true, "thickest_mixed_layer_angstrom": 0.6, "contact_atoms": 56, "contact_atoms_over_3.6_angstrom_from_the_semiconductors": 33, "structure_from_the_learned_potential": {"lattice_angstrom": [[0.0, 5.901, 0.0], [-12.467, 0.0, 0.0], [-3.275, 0.781, 41.873]], "species": ["Au", "Au", "Au", "Au", "Au", "Au", "Au", "Au", "Au", "Au", "Au", "Au", "Au", "Au", "Au", "Au", "In", "Au", "Au", "In", "As", "As", "In", "In", "As", "As", "As", "Al", "Al", "Al", "As", "As", "As", "As", "In", "In", "In", "Al", "Al", "Al", "As", "As", "As", "As", "As", "As", "In", "In", "In", "Al", "As", "Al", "As", "Al", "As", "As", "As", "As", "In", "In", "In", "Al", "As", "Al", "As", "Al", "As", "As", "As", "As", "In", "In", "In", "Al", "As", "Al", "As", "Al", "As", "As", "As", "As", "In", "In", "In", "Al", "Al", "Al", "As", "As", "As", "As", "As", "As", "In", "In", "In", "In", "In", "Au", "Au", "Au", "Au", "Au", "Au", "Au", "Au", "Au", "Au", "Au", "Au", "Au", "Au", "Au", "Au", "Au", "Au", "Au", "Au", "Au", "Au", "Au", "Au", "Au", "Au", "Au", "Au", "Au", "Au", "Au", "Au", "Au", "Au", "Au", "Au", "Au", "Au"], "cartesian_positions_angstrom": [[-2.413, 1.976, -18.391], [-4.924, 3.18, -18.375], [-12.342, 0.829, -18.248], [-9.897, 2.614, -18.249], [-4.875, 0.252, -18.303], [-7.453, 1.314, -18.215], [-7.411, 4.329, -18.201], [-9.905, 5.486, -18.075], [-2.377, 5.017, -18.102], [-12.365, 3.796, -18.067], [-3.268, 3.262, -16.081], [-5.606, 4.741, -15.964], [-8.321, 2.861, -15.896], [-0.814, 2.138, -15.876], [-10.686, 1.263, -15.837], [-5.721, 1.692, -15.901], [-0.527, 5.294, -15.754], [-8.181, 5.888, -15.71], [-3.208, 0.53, -15.199], [-10.369, 2.847, -13.668], [-4.073, 4.655, -13.508], [-8.367, 4.616, -13.527], [-6.256, 3.016, -13.578], [-2.145, 2.783, -13.481], [-0.019, 4.377, -13.337], [-6.227, 1.365, -11.51], [-10.378, 1.345, -11.494], [-8.312, 5.913, -11.42], [-12.442, 5.885, -11.394], [-4.166, 5.905, -11.373], [-2.075, 1.293, -11.363], [-8.302, 4.557, -9.355], [-4.173, 4.537, -9.327], [-12.446, 4.555, -9.319], [-10.38, 2.944, -9.396], [-6.246, 2.933, -9.38], [-2.066, 2.974, -9.339], [-8.314, 5.9, -7.269], [-4.158, 5.905, -7.262], [-12.457, 5.914, -7.256], [-10.381, 1.359, -7.292], [-6.237, 1.346, -7.286], [-2.077, 1.347, -7.274], [-8.311, 4.554, -5.194], [-4.156, 4.554, -5.194], [0.0, 4.554, -5.194], [-10.389, 2.951, -5.194], [-6.233, 2.951, -5.194], [-2.078, 2.951, -5.194], [-8.311, 0.0, -3.117], [-10.389, 1.348, -3.117], [-4.156, 0.0, -3.117], [-6.233, 1.348, -3.117], [0.0, 0.0, -3.117], [-2.078, 1.348, -3.117], [-8.311, 4.554, -1.039], [-4.156, 4.554, -1.039], [0.0, 4.554, -1.039], [-10.389, 2.951, -1.039], [-6.233, 2.951, -1.039], [-2.078, 2.951, -1.039], [-8.311, 0.0, 1.039], [-10.389, 1.348, 1.039], [-4.156, 0.0, 1.039], [-6.233, 1.348, 1.039], [0.0, 0.0, 1.039], [-2.078, 1.348, 1.039], [-8.311, 4.554, 3.117], [-4.156, 4.554, 3.117], [0.0, 4.554, 3.117], [-10.389, 2.951, 3.117], [-6.233, 2.951, 3.117], [-2.078, 2.951, 3.117], [-8.311, 0.0, 5.194], [-10.389, 1.348, 5.194], [-4.156, 0.0, 5.194], [-6.233, 1.348, 5.194], [0.0, 0.0, 5.194], [-2.078, 1.348, 5.194], [-12.47, 4.523, 7.226], [-4.163, 4.536, 7.232], [-8.307, 4.535, 7.259], [-2.086, 2.933, 7.307], [-10.383, 2.931, 7.306], [-6.239, 2.925, 7.315], [-12.474, 5.884, 9.263], [-4.162, 5.9, 9.27], [-8.313, 5.865, 9.334], [-10.388, 1.29, 9.384], [-2.075, 1.324, 9.409], [-6.25, 1.32, 9.424], [-12.432, 4.467, 11.25], [-4.177, 4.445, 11.216], [-8.346, 4.533, 11.417], [-10.356, 2.828, 11.502], [-2.086, 2.871, 11.567], [-6.273, 2.861, 11.583], [-11.74, 5.857, 13.419], [-4.145, 5.764, 13.529], [-8.928, 5.61, 13.636], [-1.761, 1.33, 13.859], [-6.524, 1.266, 13.875], [-11.761, 2.645, 13.977], [-4.138, 2.74, 14.063], [-9.048, 2.496, 14.043], [-1.695, 4.336, 14.117], [-6.576, 4.187, 14.203], [-10.69, 4.713, 15.796], [-8.214, 0.573, 16.277], [-0.654, 5.991, 16.324], [-5.593, 5.613, 16.369], [-3.141, 1.34, 16.486], [-3.179, 4.284, 16.487], [-0.667, 3.033, 16.472], [-5.649, 2.607, 16.519], [-10.681, 1.737, 16.477], [-8.252, 3.563, 16.509], [-1.514, 4.578, 18.855], [-1.517, 1.623, 18.864], [-4.015, 5.783, 18.855], [-4.008, 2.843, 18.902], [-6.541, 1.021, 18.767], [-9.075, 5.082, 18.761], [-6.53, 4.01, 18.837], [-9.061, 2.095, 18.828], [-11.549, 0.35, 18.781], [-11.494, 3.375, 18.79], [-2.348, 6.048, 21.281], [-2.357, 3.121, 21.289], [-4.854, 1.322, 21.221], [-4.831, 4.334, 21.25], [-7.377, 2.474, 21.15], [-9.89, 0.636, 21.207], [-7.343, 5.458, 21.188], [-9.896, 3.597, 21.223], [-12.356, 1.872, 21.235], [-12.34, 4.85, 21.252]]}, "structure_relaxed_in_r2scan": {"lattice_angstrom": [[0.0, 5.901, 0.0], [-12.467, 0.0, 0.0], [-3.261, 0.87, 41.863]], "species": ["Au", "Au", "Au", "Au", "Au", "Au", "Au", "Au", "Au", "Au", "Au", "Au", "Au", "Au", "Au", "Au", "In", "Au", "Au", "In", "As", "As", "In", "In", "As", "As", "As", "Al", "Al", "Al", "As", "As", "As", "As", "In", "In", "In", "Al", "Al", "Al", "As", "As", "As", "As", "As", "As", "In", "In", "In", "Al", "As", "Al", "As", "Al", "As", "As", "As", "As", "In", "In", "In", "Al", "As", "Al", "As", "Al", "As", "As", "As", "As", "In", "In", "In", "Al", "As", "Al", "As", "Al", "As", "As", "As", "As", "In", "In", "In", "Al", "Al", "Al", "As", "As", "As", "As", "As", "As", "In", "In", "In", "In", "In", "Au", "Au", "Au", "Au", "Au", "Au", "Au", "Au", "Au", "Au", "Au", "Au", "Au", "Au", "Au", "Au", "Au", "Au", "Au", "Au", "Au", "Au", "Au", "Au", "Au", "Au", "Au", "Au", "Au", "Au", "Au", "Au", "Au", "Au", "Au", "Au", "Au", "Au"], "cartesian_positions_angstrom": [[-2.435, 1.914, -18.426], [-4.932, 3.145, -18.41], [-12.348, 0.804, -18.262], [-9.885, 2.604, -18.279], [-4.89, 0.217, -18.334], [-7.461, 1.289, -18.232], [-7.422, 4.291, -18.184], [-9.898, 5.483, -18.106], [-2.389, 4.954, -18.143], [-12.351, 3.784, -18.061], [-3.319, 3.216, -16.094], [-5.616, 4.767, -15.977], [-8.361, 2.815, -15.876], [-0.867, 2.108, -15.918], [-10.726, 1.263, -15.876], [-5.746, 1.708, -15.94], [-0.573, 5.274, -15.742], [-8.204, 5.861, -15.699], [-3.245, 0.54, -15.095], [-10.366, 2.825, -13.698], [-4.033, 4.639, -13.428], [-8.356, 4.606, -13.511], [-6.215, 3.044, -13.596], [-2.099, 2.79, -13.486], [0.014, 4.401, -13.32], [-6.217, 1.39, -11.507], [-10.369, 1.365, -11.486], [-8.299, 5.938, -11.422], [-12.429, 5.9, -11.379], [-4.156, 5.94, -11.349], [-2.057, 1.312, -11.351], [-8.297, 4.572, -9.357], [-4.165, 4.549, -9.318], [-12.44, 4.565, -9.308], [-10.37, 2.962, -9.399], [-6.239, 2.954, -9.387], [-2.058, 2.99, -9.338], [-8.309, 5.906, -7.271], [-4.158, 5.913, -7.26], [-12.453, 5.921, -7.253], [-10.376, 1.37, -7.294], [-6.235, 1.361, -7.291], [-2.074, 1.358, -7.274], [-8.311, 4.554, -5.194], [-4.156, 4.554, -5.194], [0.0, 4.554, -5.194], [-10.389, 2.951, -5.194], [-6.233, 2.951, -5.194], [-2.078, 2.951, -5.194], [-8.311, 0.0, -3.117], [-10.389, 1.348, -3.117], [-4.156, 0.0, -3.117], [-6.233, 1.348, -3.117], [0.0, 0.0, -3.117], [-2.078, 1.348, -3.117], [-8.311, 4.554, -1.039], [-4.156, 4.554, -1.039], [0.0, 4.554, -1.039], [-10.389, 2.951, -1.039], [-6.233, 2.951, -1.039], [-2.078, 2.951, -1.039], [-8.311, 0.0, 1.039], [-10.389, 1.348, 1.039], [-4.156, 0.0, 1.039], [-6.233, 1.348, 1.039], [0.0, 0.0, 1.039], [-2.078, 1.348, 1.039], [-8.311, 4.554, 3.117], [-4.156, 4.554, 3.117], [0.0, 4.554, 3.117], [-10.389, 2.951, 3.117], [-6.233, 2.951, 3.117], [-2.078, 2.951, 3.117], [-8.311, 0.0, 5.194], [-10.389, 1.348, 5.194], [-4.156, 0.0, 5.194], [-6.233, 1.348, 5.194], [0.0, 0.0, 5.194], [-2.078, 1.348, 5.194], [-12.47, 4.519, 7.22], [-4.167, 4.53, 7.215], [-8.309, 4.537, 7.257], [-2.086, 2.936, 7.306], [-10.382, 2.933, 7.308], [-6.246, 2.927, 7.318], [-12.479, 5.889, 9.252], [-4.167, 5.912, 9.239], [-8.313, 5.88, 9.324], [-10.394, 1.296, 9.374], [-2.078, 1.331, 9.401], [-6.251, 1.336, 9.43], [-12.424, 4.464, 11.225], [-4.182, 4.403, 11.13], [-8.382, 4.514, 11.368], [-10.371, 2.805, 11.532], [-2.067, 2.872, 11.587], [-6.3, 2.872, 11.618], [-11.759, 5.812, 13.462], [-4.12, 5.767, 13.399], [-8.936, 5.47, 13.65], [-1.735, 1.316, 13.907], [-6.492, 1.224, 13.938], [-11.729, 2.65, 14.007], [-4.114, 2.692, 14.078], [-9.025, 2.372, 14.019], [-1.756, 4.327, 14.121], [-6.496, 4.183, 14.207], [-10.684, 4.715, 15.86], [-8.243, 0.562, 16.297], [-0.66, 5.96, 16.375], [-5.622, 5.59, 16.422], [-3.144, 1.301, 16.538], [-3.2, 4.262, 16.538], [-0.689, 3.016, 16.493], [-5.633, 2.577, 16.547], [-10.701, 1.737, 16.496], [-8.239, 3.543, 16.472], [-1.501, 4.601, 18.854], [-1.523, 1.638, 18.893], [-4.034, 5.77, 18.861], [-4.012, 2.851, 18.93], [-6.552, 1.017, 18.777], [-9.08, 5.085, 18.727], [-6.542, 4.002, 18.829], [-9.063, 2.107, 18.817], [-11.554, 0.37, 18.811], [-11.488, 3.392, 18.789], [-2.346, 6.064, 21.284], [-2.344, 3.162, 21.268], [-4.848, 1.327, 21.199], [-4.828, 4.358, 21.26], [-7.378, 2.481, 21.123], [-9.882, 0.654, 21.193], [-7.343, 5.473, 21.171], [-9.89, 3.626, 21.205], [-12.34, 1.908, 21.22], [-12.33, 4.889, 21.254]]}}], "notes_on_the_results": {"notes": ["in 2 of its 4 cells the two crystals have mixed, so the interface isn't abrupt: the barrier there is that of the mixed layer found, and not of the contact's own crystal and face, and the interface energy includes the heat of that reaction, as far as this thin cell and short search let it go", "the search could add or remove atoms at the chemical potentials given, as if from a reservoir, and the interface energy includes what that gained; had the two crystals been their only source, with pure elements left over or the alloy's proportions shifted, the same cells would give 0.66 J/m², or less if those elements reacted in turn"]}, "run_times": ["structure search with the learned potential PET-MAD, 5 runs (83 to 138 atoms): 274 to 525 s each on 16 vCPUs (Intel Xeon).", "r²SCAN relaxation in our DFT code, 4 runs (83 to 138 atoms): 100 to 197 s each on 16 vCPUs (AMD EPYC).", "r²SCAN single point in our DFT code (83 atoms): 440 s on 16 vCPUs (AMD EPYC).", "r²SCAN single point in our DFT code, 3 runs (126 to 138 atoms): 237 to 315 s each on 16 vCPUs (AMD EPYC)."]}